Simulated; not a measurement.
{"formula": "Cr3B2", "space_group": "P4/mbm", "property": "orbital make-up of the electronic states", "method": {"name": "r²SCAN, with Löwdin's projections of the states", "program": "our DFT code", "known_error": "In our tests on 61 crystals, our DFT code and VASP agreed within 0.05 eV on a centre and 1 point on a share nine times in ten, but another choice of orbitals often changes a share by 10 to 60% of itself, and typically moves a centre by 0.1 eV, or by 0.3 for an early metal's d and 0.7 for a metal's p."}, "notes": ["Our DFT code projects the states on free atoms' orbitals, made orthogonal by Löwdin's method, and our own script averages over energy, so counts and shares are approximate.", "A shell's centre is the mean energy of the middle 80% of its filled states, over all its element's atoms, and its marks are the means around their 10% and 90% points. Its count includes its share of the bonds, so a formally empty shell has one too.", "Energies are from the Fermi level, and states are counted down to −17 eV. A shell may have gaps between its marks, so its centre is a mean and needn't be a level. Weight in a distant band can pull a mark far out, and the centre too.", "Densities of states are of both spins, and are converged to about 5%, except beside narrow peaks and in dips. Those at the Fermi level are averaged over about 0.1 eV, so beside a steep edge they take in its tail.", "The rest of the states lies in shells that aren't named, such as most elements' outer s, or in no orbital, as between the atoms. Most metals' empty p shells aren't projected on, so their neighbours' counts and shares take in part of that weight.", "The remaining notes are on the crystal's structure and ground state.", "r²SCAN puts the magnetic metals Cr, Fe and Co too low in energy beside many of their compounds, so one that has been made can seem unstable, most of all where that element is among its competing phases.", "r²SCAN can give a metal moments that are too large, or that the real one lacks, and can choose the wrong order."], "caution": "The crystal's structure or ground state is in some doubt; see the notes after the results.", "values": {"filled_shells": {"Cr 3d": {"electrons_per_atom": 5.1, "centre_eV": -2.84, "lower_mark_eV": -6.0, "upper_mark_eV": -0.6}, "B 2p": {"electrons_per_atom": 2.5, "centre_eV": -4.75, "lower_mark_eV": -8.4, "upper_mark_eV": -2.5}}, "states_at_the_fermi_level_per_eV_per_atom": 0.66, "mean_states_per_eV_per_atom_in_ranges_from_the_fermi_level": {"−1.5 to 0 eV": 0.46, "−0.3 to 0 eV": 0.61, "0 to 0.3 eV": 0.59, "0 to 1.5 eV": 0.98}, "shares_at_the_fermi_level_percent": {"Cr 3d": 94, "B 2p": 4, "the rest": 2}, "states_at_the_fermi_level_per_eV_per_atom_of_its_element": {"Cr 3d": 1.04, "B 2p": 0.062}}, "structure": {"cell": {"a": 5.561, "c": 2.874}, "sites": [["Cr", "2a", 0, 0, 0], ["Cr", "4h", 0.1766, 0.6766, 0.5], ["B", "4g", 0.3853, 0.8853, 0]], "relaxed_in": "r²SCAN", "starting_structure": "a calculated one, made by putting other elements into a structure from the Materials Project or the Crystallography Open Database and relaxing it with the learned potential PET-OMat"}, "ground_state": {"method": "r²SCAN", "program": "our DFT code", "energy_above_hull_meV_per_atom": 34, "magnetic_order": "ferrimagnetic"}, "notes_on_the_results": {"notes": ["Within 1.5 eV of the Fermi level the density of states, per eV and atom and averaged over about 0.1 eV, is highest (1.41) at +1.15 eV. Within 1.5 eV of the Fermi level it is lowest (0.28) at −1.15 eV.", "The remaining notes are on the crystal's structure and ground state.", "In its magnetic order, a distortion shifts atoms by up to 0.01 Å, which is averaged out in the structure that is given."]}, "run_times": {"this_property": ["Our DFT code, r²SCAN single point with density of states (20 atoms, 300 k-points, 1,863-point k-mesh for the density of states, spin-polarised): 2.0 min on 16 vCPUs (AMD EPYC)."]}}